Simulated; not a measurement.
{"formula": "Co(VO)2(PO4)2", "space_group": "P2_1/c", "property": "a calculation that gave no result", "of": {"calculation": "the phonons' Boltzmann equation", "settings": {"functional": "r2SCAN+U", "temperature": 300, "grain": 100}}, "method": {"name": "the phonons' Boltzmann equation, for the crystal as relaxed in r²SCAN+U (U = 2.3 eV on Co and 1 eV on V)", "program": "dft"}, "notes": ["The remaining notes are on the crystal's structure and ground state.", "In our tests on oxides, the gap in r²SCAN with a U missed measured ones by 0.5 eV on average, and was about as often too wide as too narrow.", "r²SCAN+U can choose the wrong magnetic order, or give one to a crystal that really has none."], "structure": {"cell": {"a": 6.341, "b": 7.333, "c": 7.349, "beta": 89.9}, "sites": [["Co", "2a", 0, 0, 0], ["V", "4e", 0.2592, 0.2203, 0.3304], ["P", "4e", 0.2512, 0.6218, 0.1253], ["O", "4e", 0.0572, 0.7502, 0.6199], ["O", "4e", 0.2245, 0.0055, 0.7923], ["O", "4e", 0.2334, 0.1628, 0.1135], ["O", "4e", 0.2617, 0.5089, 0.9519], ["O", "4e", 0.4434, 0.7451, 0.1448]], "relaxed_in": "r²SCAN+U (U = 2.3 eV on Co and 1 eV on V)", "starting_structure": "a calculated one from the Materials Project"}, "ground_state": {"method": "r²SCAN+U", "program": "dft", "energy_above_hull_meV_per_atom": 0, "magnetic_order": "antiferromagnetic"}, "notes_on_the_results": {"notes": ["The conductivity isn't settled, since the calculation of too many of the displaced supercells failed."]}, "run_times": {"this_calculation": ["Drawing of randomly displaced supercells: 7 s on 4 vCPUs (Intel Xeon).", "r²SCAN+U single point, 7 runs (spin-polarised): from 11 min (300 atoms, 6 k-points) to 26 min (300 atoms, 3 k-points) on 32 vCPUs (AMD EPYC), summing to 1.9 h.", "r²SCAN+U single point, 31 runs (spin-polarised): from 3.2 min (180 atoms, 4 k-points) to 33 min (300 atoms, 3 k-points) on 16 vCPUs (AMD EPYC), summing to 6.4 h.", "r²SCAN+U single point, unfinished (300 atoms, 6 k-points, spin-polarised): 5.0 h on 32 vCPUs (AMD EPYC).", "r²SCAN+U single point, with its SCF unconverged, 2 runs (300 atoms, 3 k-points, spin-polarised): 87 min to 2.8 h each on 32 vCPUs (AMD EPYC).", "r²SCAN+U single point, out of memory (300 atoms, 3 k-points, spin-polarised): 20 s on 32 vCPUs (AMD EPYC).", "Together these used 460 vCPU-hours."]}}